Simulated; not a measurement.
{"material": "amorphous Sb₅₇Se₄₃", "nominal_atomic_percent": {"Sb": 57.0, "Se": 43.0}, "how_its_cells_were_made": "A learned potential (a NEP) cooled 6 melts of about 100 atoms (starting temperature 1200 K) at 0.7 to 2.1 K/ps, under 0.3 GPa, and another, PET-MAD, annealed them. VASP, in r²SCAN+rVV10 without spin, then relaxed each glass's atoms and volume at 0 K. The melts were cooled under a load, which was chosen to bring six trial glasses near their measured densities. So fast a quench leaves more disorder than a real glass has, and the composition may really crystallise or unmix.", "cell": "Number 5 of 6. One cell's values scatter about the glass's.", "atoms_in_the_cell": {"Sb": 56, "Se": 42}, "structure": {"method": "A learned potential's quench, last relaxed in r²SCAN+rVV10 by our DFT code.", "cubic_cell_side_angstrom": 14.357, "positions_angstrom": {"Sb": [[9.5, 5.55, 1.93], [5.63, 2.8, 6.8], [4.39, 7.87, 3.31], [12.89, 4.91, 12.72], [3.46, 11.44, 7.05], [9.31, 13.15, 5.57], [6.37, 11.31, 0.8], [6.49, 4.86, 4.7], [5.22, 13.28, 3.61], [3.47, 1.37, 11.73], [12.66, 13.69, 4.24], [1.76, 9.21, 0.98], [10.21, 10.1, 10.54], [11.64, 7.49, 2.17], [6.5, 12.36, 11.51], [9.75, 6.85, 12.43], [11.38, 3.31, 10.34], [13.46, 0.41, 1.63], [0.85, 13.11, 12.77], [4.72, 6.77, 11.31], [13.07, 0.8, 12.65], [11.02, 11.1, 2.66], [2.94, 10.33, 12.87], [7.9, 6.24, 8.93], [2.06, 6.48, 7.67], [12.53, 4.67, 8.04], [0.14, 9.64, 4.31], [9.38, 9.84, 7.78], [13.06, 3.23, 2.7], [0.95, 4.77, 1.67], [3.51, 3.74, 13.47], [2.64, 2.03, 3.33], [0.46, 6.28, 4.1], [10.58, 13.95, 0.81], [5.13, 8.49, 13.7], [9.64, 1.83, 13.57], [1.68, 2.76, 9.99], [7.52, 12.09, 7.71], [6.84, 1.53, 0.16], [5.22, 9.9, 8.79], [7.91, 8.56, 5.25], [13.08, 11.05, 12.95], [7.56, 2.54, 3.34], [14.07, 9.58, 9.49], [5.9, 7.63, 7.15], [11.66, 9.18, 4.8], [2.23, 1.13, 7.6], [1.44, 13.14, 1.27], [3.92, 13.64, 8.97], [0.05, 13.58, 8.07], [11.1, 2.45, 6.16], [9.04, 1.75, 9.32], [5.82, 2.64, 10.54], [13.85, 6.87, 0.32], [10.58, 6.92, 7.78], [11.27, 3.83, 0.5]], "Se": [[7.26, 0.45, 12.14], [8.04, 6.49, 0.04], [0.31, 3.06, 13.08], [4.77, 3.46, 2.98], [11.29, 11.21, 6.65], [6.91, 0.53, 4.97], [8.22, 3.34, 7.4], [6.85, 8.29, 2.81], [10.19, 1.84, 3.79], [3.05, 0.98, 1.02], [9.24, 4.63, 11.17], [3.26, 8.6, 9.99], [10.66, 0.4, 7.74], [3.15, 14.26, 4.79], [0.33, 8.95, 11.94], [1.46, 11.75, 9.36], [4.5, 4.22, 8.75], [0.35, 12.23, 5.0], [12.36, 5.45, 4.35], [8.75, 12.7, 9.99], [7.62, 13.7, 1.4], [12.46, 11.58, 10.22], [0.05, 5.98, 9.31], [11.01, 13.06, 12.78], [8.96, 6.17, 5.32], [10.35, 9.4, 0.83], [2.48, 5.68, 11.99], [5.98, 4.28, 12.71], [5.57, 11.35, 5.31], [3.46, 10.28, 2.7], [11.67, 7.85, 10.1], [13.83, 1.14, 10.0], [3.94, 6.81, 0.94], [7.93, 8.08, 10.89], [6.16, 0.48, 8.42], [13.49, 1.43, 5.62], [8.64, 11.44, 3.65], [14.01, 10.73, 1.39], [4.48, 12.45, 13.8], [7.93, 10.93, 13.11], [1.68, 4.74, 5.74], [1.47, 8.77, 6.53]]}}, "density": {"method": "The volume that VASP's r²SCAN+rVV10 gave after the learned potential's quench.", "known_error": "It was about 4% under the measured density in 32 chalcogenide glasses and films.", "g_per_cm3": 5.69}, "thermal_conductivity": {"method": "Calculated by the harmonic theory of Allen and Feldman, in r²SCAN+rVV10 without spin, by our plane-wave PAW DFT code. That relaxed the cell's atoms again at its volume, to 0.003 eV/Å, and found its force constants by perturbation theory, at 300 eV and Γ. They were interpolated to 4×4×4 wavevectors, with the long-ranged forces of the Born charges. A mode's diffusivity sums its couplings to the others by the heat flux, and we gave that sum's delta function a Gaussian's standard deviation of 0.33 meV, which is four spacings of the lower half of the modes. The modes have Bose–Einstein statistics, and the structure is frozen at every temperature. Anharmonicity, the long free paths of sound waves, any electrons' heat and a film's interfaces are left out.", "known_error": "It usually reads low, and it failed its check on changes. For about 35 chalcogenide glasses and films at room temperature, it gave a median of about 0.75 of the measured value, and 0.6 to 1.15 for eight in ten. Most bulk selenides read about 0.7, as did Ge₂Sb₂Te₅, the best-measured film, while one laboratory's films and two Te-rich glasses mostly read high. It followed the changes among bulk Ge–Ga–Se glasses, but among like tellurides it did worse than assuming none. Other temperatures are unchecked, and many such glasses soften or crystallise below 600 K.", "at_300_k_w_per_m_k": 0.187, "along_x_y_and_z_at_300_k_w_per_m_k": [0.175, 0.201, 0.183], "by_temperature_w_per_m_k": {"100 K": 0.17, "150 K": 0.18, "200 K": 0.184, "250 K": 0.185, "300 K": 0.187, "400 K": 0.188, "500 K": 0.188, "600 K": 0.188}}, "dielectric_response": {"method": "Perturbation theory in r²SCAN+rVV10 by our DFT code, on one shifted k-point, with the ions' part from the harmonic modes at Γ. One soft mode can dominate that part in a cell.", "known_error": "These weren't checked against measurements, and defect levels in a quenched cell's gap can inflate them. In 99 chalcogenide cells the electronic constant was a median 6% above that of a method in VASP, and the static one 9%. In this cell, the program warned that the k-points may be too few for this response.", "electronic_dielectric_constant": 19.8, "static_dielectric_constant": 47.7, "mean_born_charges_e": {"Sb": 2.05, "Se": -2.73}}, "notes_on_the_results": {"remarks": ["1 of the 6 melts showed Bragg peaks at first, and ended amorphous only when cooled again, faster."]}, "run_times": ["r²SCAN+rVV10 relaxation, perturbation theory with a field and Allen–Feldman sums in our DFT code (98 atoms): 914 s on 16 vCPUs (AMD EPYC)."]}